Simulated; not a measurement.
{"formula": "Hf2Ti4In2N", "space_group": "I4/mmm", "property": "plasma frequency and Fermi velocity", "method": {"name": "r²SCAN", "program": "The DFT code and BoltzTraP2 26.3.1", "known_error": "In our tests on 28 metals, its plasma frequencies missed the measured ones by 13% in the median and were mostly too high, most of all in the magnets Fe and FeSn, at 1.7 and 2.6 times the measured."}, "notes": ["BoltzTraP2 interpolated the bands from 488 irreducible k-points. The sums over the Fermi surface are at 300 K, without spin–orbit coupling, averaged over magnetic domains. The plasma frequency is Drude's, unscreened. All electrons are taken to have one mean free path λ, which isn't calculated. Correlations that make electrons heavier are left out.", "These are the figures of the magnetic order that is given, and can change much with that order.", "The remaining notes are on the crystal's structure and ground state.", "r²SCAN can give a metal moments that are too large, or that the real one lacks, and can choose the wrong order."], "caution": "The crystal's structure or ground state is in some doubt; see the notes after the results.", "values": {"plasma_frequency_eV": 1.77, "rms_fermi_velocity_1e5_m_per_s": 1.61, "resistivity_times_mean_free_path_1e-16_ohm_m2": 27.6, "lowest_plasma_frequency_eV": 1.69, "highest_plasma_frequency_eV": 1.92, "resistivity_times_mean_free_path_along_best_axis_1e-16_ohm_m2": 22.5, "resistivity_times_mean_free_path_along_worst_axis_1e-16_ohm_m2": 31.1}, "structure": {"cell": {"a": 6.226, "c": 8.099}, "sites": [["Hf", "4e", 0, 0, 0.2771], ["Ti", "8h", 0.2405, 0.2405, 0], ["In", "4d", 0, 0.5, 0.25], ["N", "2a", 0, 0, 0]], "relaxed_in": "r²SCAN", "starting_structure": "a calculated one from the Alexandria database"}, "ground_state": {"method": "r²SCAN", "program": "dft", "energy_above_hull_meV_per_atom": 54, "magnetic_order": "antiferromagnetic"}, "notes_on_the_results": {"notes": ["The plasma frequency is 1.69 eV in the ab plane and 1.92 along c, with a root mean square of 1.77. On their own k-mesh, these sums have 0.80 states per eV and atom at the Fermi level.", "The resistivity times λ is 31.1 × 10⁻¹⁶ Ω m² in the ab plane and 22.5 along c, with a harmonic mean of 27.6.", "The remaining notes are on the crystal's structure and ground state.", "In its magnetic order, a distortion strains the crystal by up to 1.1% and shifts atoms by up to 0.03 Å, which is averaged out in the structure that is given."]}, "run_times": {"this_property": ["r²SCAN single point with band energies, 5 runs (18 atoms, 300 k-points, spin-polarised): from 79 s (bands at 78 k-points) to 2.8 min (bands at 320 k-points) on 16 vCPUs (AMD EPYC), summing to 11 min.", "BoltzTraP2, band interpolation and Boltzmann transport, 3 runs (18 atoms): from 4 s (18 bands, 78 irreducible k-points) to 6 s (20 bands, 488 irreducible k-points) on 4 vCPUs (AMD EPYC), summing to 15 s.", "Together these used 2.8 vCPU-hours."]}}